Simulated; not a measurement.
{"fragment": "AlH(CH3)2", "formula": "AlC2H7", "covered_by": "Ta*, 25 in the cell, or 17.9 a nm²", "face": "Al₃Ta(110)", "about": "Part of a network of reactions for the thermal atomic layer deposition of Al3Ta on itself. The slab was cut from the crystal at rev-vdW-DF2's lattice (a = 3.846, c = 8.550 Å), and is 8.1 Å thick, with its lowest 57% of atoms held and Al outermost. In rev-vdW-DF2 it had the lowest surface energy of 23 endings of 9 low-index faces that aren't polar, each in its smallest cell, at chemical potentials midway between those of the film's equilibria with its two neighbouring solids. In rev-vdW-DF2's tests of this slab with Cl, CO and an adatom, a finer k-mesh than the energies' moved an energy of adsorption by up to 0.01 eV (0.7%), a wider cell (where the site was the same) by 0.01 eV (0.6%), and more held layers by 0.04 eV (2.3%), where the percentages are of those energies' mean size.", "method": "Plane-wave PAW DFT in our DFT code. rev-vdW-DF2 made the structures and vibrations, from starts that learned potentials proposed, and r²SCAN+rVV10, optB88-vdW and RPBE are single points on those structures. optB88-vdW is close kin to rev-vdW-DF2, so their agreement shows little. RPBE has no dispersion, so it binds large fragments too weakly, to the slab and to each other. A star marks what is adsorbed. Energies are electronic, with no zero-point energy unless they say so. PET-MAD ran with D3 dispersion. The slab is Al66Ta18, with its lowest 48 atoms held, in a cell of 1.40 nm² by 27.5 Å, with a dipole correction. Its k-mesh is 2×2 shifted for structures and 3×3 for energies, which are extrapolated from a Gaussian smearing of 0.2 eV. Each energy had a search for lower electronic states. rev-vdW-DF2's also tested for a magnet, and the other methods have spin only where it found one. In a bond or a structure the slab's atoms are marked (s) and the layer's (l), and z is from the slab's highest atom under the layer alone. Atoms count as bonded within 1.22 times the sum of their covalent radii plus 0.1 Å, and hollows of different stacking aren't told apart. Wavenumbers are with the slab held still, so by the reduced mass the stretch of a bond to one of its atoms is too low, by up to about half where that atom is much the lighter. The layer is held still too, so the stretch of a heavy atom's bond to one of its light atoms can be several times too low. The layer serves as the surface. Its atoms stay near their places in the lowest arrangement found in which all touch the slab, and none of the slab's moves by over about 1.8 Å. Each energy is taken against that layer alone. Whatever the equation names is added to the whole layer. Whether such a layer would form, or last at a process's temperature, isn't tested here.", "the_layer_alone_in_rev-vdW-DF2": {"copies_by_their_bonds": {"Ta to 1 Al": 11, "Ta to 4 Al and 1 Ta": 6, "Ta to 5 Al": 6, "Ta to 2 Al": 2}, "contacts_of_bonding_length_between_copies": {"Ta–Ta": 77}, "it_rebuilds_the_face": "It moves atoms of the slab by up to about 1.1 Å."}, "known_errors": ["Against 9 binding energies of H, O and small molecules on Ru, Rh and Ir, derived from measurements, the mean absolute error was 0.33 eV (29% of the mean size) in rev-vdW-DF2, 0.49 (43%) in r²SCAN+rVV10, 0.33 (29%) in optB88-vdW and 0.29 (25%) in RPBE. In rev-vdW-DF2, all of them were too strong. RPBE's error is mostly that of NH₃ and two alkanes, which it binds too weakly or not at all. In rev-vdW-DF2, 7 differences between them of over 0.2 eV (0.61 on average) were 25% off, and 100% had the right sign. So rev-vdW-DF2 missed our pass mark (0.2 eV and 25%, with differences under 50% off and 85% right in sign). Trends between faces are barely tested. No measured case had a halogen, a precursor or a large ligand, or was on Mo or a compound.", "In all 26 whole reactions that were checked against tabulated enthalpies (of metal halides, carbonyls and RuO₄), all four methods put the way from the gaseous precursor to the film too far uphill, by a mean 1.6 to 1.9 eV a molecule (47% to 57% of the mean size). Their spread doesn't show this error, and how it's shared among the steps is unknown.", "That check is of clean faces. Among spectators only two values were checked, water's binding among O on Ru and CO's barrier to burning among O on Rh (with 0.44 of a layer, against the measured 0.5), and the mean absolute error was 0.18 eV (20% of the mean size) in rev-vdW-DF2, 0.33 (37%) in r²SCAN+rVV10, 0.18 (21%) in optB88-vdW and 0.27 (30%) in RPBE. These are too few for a pass.", "A lower arrangement may exist. A fragment that is no step's reactant has seldom had such a start.", "Of 161 random states and tops on covered faces, a search twice as long from another seed found one lower by over 0.1 eV for 29 (18%), by 1.12 eV at most, and only a higher one for 25. It found one for 1 of the 2 that had none.", "In 14 random cases with no spin in the narrower cells, VASP's r²SCAN+rVV10 gave the saddles' heights over their two ends within 0.008 eV of this program's on average (1.0% of their mean size), and 0.04 eV at worst."], "search": "The learned potential PET-MAD relaxed 112 starts, and then 64 changes to the lowest. The starts brought the free molecule down onto the layer, and as that could bond its centre to the surface, 48 more were docked. Another learned potential relaxed the lowest again, with more starts. DFT relaxed 5 of the proposed structures.", "reaction": "AlH(CH3)2(g) → AlH(CH3)2*", "its_energy_eV": {"covered": {"rev-vdW-DF2": -3.61, "r²SCAN+rVV10": -4.23, "optB88-vdW": -3.45, "RPBE": -2.58, "range": "1.65 eV, 48% of their mean size (0.78 eV without RPBE)", "signs": "agree"}, "clean": {"rev-vdW-DF2": -1.7, "r²SCAN+rVV10": -1.96, "optB88-vdW": -1.65, "RPBE": -1.01}}, "rise_from_the_clean_face_eV": {"rev-vdW-DF2": -1.91, "r²SCAN+rVV10": -2.27, "optB88-vdW": -1.8, "RPBE": -1.56, "range": "0.71 eV, 38% of their mean size (0.47 eV without RPBE)", "signs": "agree"}, "in_rev-vdW-DF2": {"bonded": "Al to 5 Ta; C to 2 Ta; C to 1 Ta; H to 1 Ta (×2)", "bonded_on_the_clean_face": "Al to 2 Al and 1 Ta; C to 1 Al; H to 1 Al", "bonds_to_the_slab_Å": {"Al1–Ta(l)": [2.71, 2.74, 2.79, 2.97, 3.0], "C2–Ta(l)": [2.55, 2.55], "C6–Ta(l)": [2.48], "H9–Ta(l)": [2.22], "H10–Ta(l)": [1.96]}, "own_bonds_Å": {"Al1–C2": 2.18, "Al1–C6": 2.1, "Al1–H10": 1.79}, "bader_charge_e": -0.72, "bader_charges_e": {"Al1": 1.47, "C2": -0.79, "C6": -0.72}, "work_function_eV": {"the_layer_alone": 4.11, "with_it": 3.78}, "wavenumbers_cm-1": "124 149 161 168 205 227 250 275 332 376 473 487 512 564 584 646 1065 1217 1226 1260 1294 1332 1392 1411 2707 2719 2762 2903 2926 3011", "structure_Å": "Al1 0.00 0.00 3.06; C2 -0.02 1.94 4.05; H3 -0.01 1.32 4.97; H4 -0.94 2.56 4.21; H5 0.85 2.62 4.23; C6 -1.28 -1.15 4.26; H7 -0.58 -1.26 5.11; H8 -2.17 -0.60 4.61; H9 -1.60 -2.22 4.13; H10 1.46 -0.90 3.57; Ta(l) -1.36 2.39 1.93; Ta(l) 1.35 2.45 1.96; Ta(l) 1.78 -1.78 1.86; Ta(l) -0.06 0.25 0.36; Ta(l) -1.59 -1.93 1.93"}, "doubts": ["Some of these results are doubtful; see the notes after them."], "notes_on_the_results": {"doubts": ["On PET-MAD 39 of 112 starts of AlH(CH3)2* broke up, so it may split as it lands. Its state is only the lowest that stayed whole."]}, "run_times": ["a search for a fragment's layers with the learned potential PET-MAD (114 atoms): 4,065 s on 16 vCPUs (AMD EPYC).", "anneals by molecular dynamics, and relaxations with a learned potential, and not DFT (109 atoms): 120 s on one shared H100.", "relaxations with a learned potential, and not DFT, 2 runs (109 to 119 atoms): 1 to 38 s each on one shared H100.", "rev-vdW-DF2 relaxation of a slab in our DFT code, 7 runs (109 to 119 atoms): 190 to 827 s each on 16 vCPUs (AMD EPYC, Intel Xeon).", "rev-vdW-DF2 single point on a slab in our DFT code, with a search for lower electronic states, 4 runs (109 to 119 atoms): 120 to 881 s each on 16 vCPUs (AMD EPYC, Intel Xeon).", "a search for a fragment's poses with the learned potential PET-MAD (119 atoms): 1,391 s on 16 vCPUs (AMD EPYC).", "r²SCAN+rVV10 single point on a slab in our DFT code, with a search for lower electronic states, 2 runs (109 to 119 atoms): 425 to 486 s each on 16 vCPUs (AMD EPYC, Intel Xeon).", "optB88-vdW single point on a slab in our DFT code, with a search for lower electronic states, 2 runs (109 to 119 atoms): 112 to 207 s each on 16 vCPUs (AMD EPYC, Intel Xeon).", "RPBE single point on a slab in our DFT code, with a search for lower electronic states, 2 runs (109 to 119 atoms): 157 to 196 s each on 16 vCPUs (Intel Xeon).", "rev-vdW-DF2 force constants of an adsorbate by finite differences in our DFT code, 2 runs (119 atoms): 711 to 1,619 s each on 16 vCPUs (AMD EPYC, Intel Xeon)."]}